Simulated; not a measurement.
{"formula": "KUPuCl6", "space_group": "P-31c", "property": "magnetic ground state among collinear orders", "method": {"name": "r²SCAN+U (U = 1 eV on uranium and 1 eV on Pu)", "program": "dft", "known_error": "Our tests don't give its error for the magnetic order of a compound of Np or Pu, and it can choose the wrong order, or give one to a crystal that really has none."}, "notes": ["The moments are spins alone, and a site's is that within a sphere whose radius is about 0.4 of its atom's shortest bond.", "The values with spin–orbit coupling rest on a further run, with no atom moved and the spins started along c. All the others leave it out. A small change in an actinide's spin doesn't show that the coupling matters little.", "The moments on uranium and plutonium are the spins alone, without the orbital moment, which opposes the spin and is usually as large or larger. The real moments on uranium and plutonium, and their order, may be quite different, or they may vanish. With five 5f electrons plutonium's real moment is about 1 μB at most, and with six it is zero, so a larger spin here doesn't mean a larger real moment.", "The ground state's two gaps alone don't show whether spin–orbit coupling has inverted the bands.", "In our tests on UO₂, CeO₂ and CeF₃, the gap in r²SCAN+U was about 1 to 3 eV too narrow (against the measured gaps in Chen and Kaltsoyannis, J. Phys. Chem. C 126, 11426, 2022; Lukens et al., Chemical Science, 2023; and Itoh et al., Journal of Luminescence, 2009).", "With spin–orbit coupling a gap in r²SCAN+U is usually too narrow, unless the bands are inverted, so it needn't be nearer the real one than the gap without."], "caution": "Some of these results are doubtful; see the notes after them.", "structure": {"cell": {"a": 7.398, "c": 13.001}, "sites": [["K", "2b", 0, 0, 0], ["U", "2c", "1/3", "2/3", 0.25], ["Pu", "2d", "2/3", "1/3", 0.25], ["Cl", "12i", 0.0087, 0.3641, 0.1322]], "relaxed_in": "r²SCAN+U (U = 1 eV on uranium and 1 eV on Pu)", "starting_structure": "a calculated one from the Alexandria database"}, "values": {"magnetic_order": "ferromagnetic", "kind_of_order_is_decided_in_this_method": false, "net_moment_μB_per_formula_unit": 9.0, "magnetisation_T": 0.34, "site_moments_μB": {"U": 2.76, "Pu": 5.44}, "with_spin_orbit": {"sizes_of_spin_moments_μB": {"U": 2.65, "Pu": 5.27}, "net_spin_moment_μB_per_formula_unit": 8.76}, "without_it_on_the_same_k_points": {"sizes_of_spin_moments_μB": {"U": 2.76, "Pu": 5.44}, "net_spin_moment_μB_per_formula_unit": 9.0}, "list_of_orders": [{"order": "parallel spins", "energy_meV_per_magnetic_atom": 0}, {"order": "spins opposed in none of the Pu–U pairs at 4.27 Å and half at 6.50 Å", "energy_meV_per_magnetic_atom": 0.1}, {"order": "spins opposed in none of the Pu–U pairs at 4.27 Å and all at 6.50 Å", "energy_meV_per_magnetic_atom": 0.1}, {"order": "spins opposed in 1/3 of the Pu–U pairs at 4.27 Å and none at 6.50 Å", "energy_meV_per_magnetic_atom": 7.4}, {"order": "Pu opposed to U (spins opposed in all of the Pu–U pairs at 4.27 Å and all at 6.50 Å)", "energy_meV_per_magnetic_atom": 23}]}, "ground_state": {"method": "r²SCAN+U", "program": "dft", "energy_above_hull_meV_per_atom": 63}, "notes_on_the_results": {"notes": ["By their coarse meshes of k-points, the list's energies can be several meV off.", "The lowest calculated mixture of competing phases rests on the fitted energy of U, with which that metal's compounds can be off by 1 eV for each of its atoms. Alloys and other metal-rich compounds of U are left out in r²SCAN+U, and one of them might lower the mixture.", "The magnetic order is undecided, since the lowest states are too close to rank with confidence. One of them has opposed spins and no net moment, and the values are for another.", "This is the lowest state found from 13 collinear starts. The list's distances and energies, per U or Pu atom, are from rougher runs with fewer k-points, on the structure relaxed from parallel spins. In the rougher runs, an opposed order at +0.1 meV per U or Pu atom has a gap in r²SCAN+U that is 0.05 eV wider than parallel spins'. The list leaves out further states, from +7.4 up.", "The electrons with a U may settle in several states, and this is the lowest that a search found in this cell."]}}